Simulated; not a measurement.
{"formula": "CaCuCl4", "space_group": "P2_1/c", "property": "Bader charges", "method": {"name": "r²SCAN+U+rVV10 (U = 3 eV on Cu), with Bader's analysis of the density", "program": "our DFT code", "known_error": "In our tests on over 100 crystals, our DFT code's and VASP's mean charges of an element differed by 0.01 e in the median, and by about 0.3 e at most, in perchlorates, where our DFT code's match a calculation with all the electrons."}, "notes": ["A Bader charge is not an oxidation state: in a salt it's usually smaller, and in an alloy it also counts how the atoms share the space.", "Our own script averages the atoms' charges, and gives any maximum of the density on a bond between two like atoms of a non-metal or metalloid to those atoms.", "The remaining notes are on the crystal's structure and ground state.", "In our tests on five chlorides and bromides, the gap in r²SCAN with a U was up to 1.5 eV too narrow.", "r²SCAN+U+rVV10 can choose the wrong magnetic order, or give one to a crystal that really has none."], "caution": "The crystal's structure or ground state is in some doubt; see the notes after the results.", "structure": {"cell": {"a": 7.283, "b": 6.03, "c": 7.442, "beta": 118.26}, "sites": [["Ca", "2a", 0, 0, 0], ["Cu", "2d", 0.5, 0, 0.5], ["Cl", "4e", 0.1922, 0.202, 0.3685], ["Cl", "4e", 0.3479, 0.7423, 0.7339]], "relaxed_in": "r²SCAN+U+rVV10 (U = 3 eV on Cu)", "starting_structure": "a calculated one from the Alexandria database"}, "values": {"mean_charges_e": {"Ca": 1.61, "Cu": 1.04, "Cl": -0.66}, "mean_basin_volumes_Å3": {"Ca": 13.3, "Cu": 11.2, "Cl": 29.9}}, "ground_state": {"method": "r²SCAN+U+rVV10", "program": "our DFT code", "energy_above_hull_meV_per_atom": 56, "magnetic_order": "ferromagnetic", "kind_of_order_is_decided_in_this_method": false}, "notes_on_the_results": {"notes": ["The remaining notes are on the crystal's structure and ground state.", "The magnetic order is undecided, since the lowest states are too close to rank with confidence."]}, "run_times": {"this_property": ["Our DFT code, r²SCAN+U+rVV10 single point with Bader charges (12 atoms, 192 k-points, spin-polarised): 47 s on 16 vCPUs (Intel Xeon)."]}}